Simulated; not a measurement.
{"formula": "Y3NiAlS7", "space_group": "P6_3", "property": "Raman spectrum", "method": {"name": "harmonic modes at Γ, from force constants by displacements in r²SCAN, and Born charges and Raman tensors by perturbation theory in PBEsol, with Placzek's formula for a powder's areas at 532 nm and 300 K, off resonance", "program": "The DFT code, with our own scripts for the modes, their symmetries and their areas", "known_error": "In our tests on 11 magnets with a gap, ten of them with a U, half of 62 measured Raman lines were met within 1.2%, and nine in ten within 3.8%."}, "notes": ["Strongest means of largest area. Widths aren't calculated, and a narrow line may stand taller.", "At third order the DFT code takes a magnet only in a GGA without a U, whose gap is usually far too narrow, and the response may then be several times too large. So the lines' areas, the permittivity and any longitudinal frequency are unsettled, and nothing that rests on them counts as a value.", "Only a few kinds of bond are examined in naming a mode's motion, so it may also stretch others.", "Scattering by magnons is left out.", "The remaining notes are on the crystal's structure and ground state.", "r²SCAN can choose the wrong magnetic order, or give one to a crystal that really has none."], "caution": "Some of these results are doubtful; see the notes after them.", "values": {"lines_allowed_by_symmetry": 34, "strongest_line_cm-1": null, "strongest_line_percent_of_area": null, "strongest_line_efficiency_1e-9_per_cm_per_sr": null, "total_efficiency_1e-9_per_cm_per_sr": null, "lines": [{"frequency_cm-1": 62, "symmetry": "A", "area_percent_of_strongest": null, "kinetic_energy_and_motion": "Y 81%, S 18%"}, {"frequency_cm-1": 89, "symmetry": "E2", "area_percent_of_strongest": null, "kinetic_energy_and_motion": "Y 77%, S 22%"}, {"frequency_cm-1": 101, "symmetry": "A", "area_percent_of_strongest": null, "kinetic_energy_and_motion": "Ni 61%, S 25%"}, {"frequency_cm-1": 103, "symmetry": "E1", "area_percent_of_strongest": null, "kinetic_energy_and_motion": "Y 86%"}, {"frequency_cm-1": 112, "symmetry": "E2", "area_percent_of_strongest": null, "kinetic_energy_and_motion": "Y 70%, S 21%"}, {"frequency_cm-1": 114, "symmetry": "E1", "area_percent_of_strongest": null, "kinetic_energy_and_motion": "Y 46%, Ni 38%, S 16%"}, {"frequency_cm-1": 122, "symmetry": "E2", "area_percent_of_strongest": null, "kinetic_energy_and_motion": "Y 75%, S 20%"}, {"frequency_cm-1": 132, "symmetry": "E1", "area_percent_of_strongest": null, "kinetic_energy_and_motion": "S 39%, Y 35%"}, {"frequency_cm-1": 142, "symmetry": "E2", "area_percent_of_strongest": null, "kinetic_energy_and_motion": "Ni 69%, S 24%"}, {"frequency_cm-1": 156, "symmetry": "E2", "area_percent_of_strongest": null, "kinetic_energy_and_motion": "S 49%, Al 28%, Y 20%"}, {"frequency_cm-1": 161, "symmetry": "E1", "area_percent_of_strongest": null, "kinetic_energy_and_motion": "S 43%, Y 42%"}, {"frequency_cm-1": 170, "symmetry": "A", "area_percent_of_strongest": null, "kinetic_energy_and_motion": "S 76%"}, {"frequency_cm-1": 189, "symmetry": "A", "area_percent_of_strongest": null, "kinetic_energy_and_motion": "Y 46%, S 45%"}, {"frequency_cm-1": 194, "symmetry": "A", "area_percent_of_strongest": null, "kinetic_energy_and_motion": "S 66%, Y 25%"}, {"frequency_cm-1": 198, "symmetry": "E2", "area_percent_of_strongest": null, "kinetic_energy_and_motion": "S 78%, Ni 17%"}, {"frequency_cm-1": 208, "symmetry": "E1", "area_percent_of_strongest": null, "kinetic_energy_and_motion": "S 74%"}, {"frequency_cm-1": 213, "symmetry": "E2", "area_percent_of_strongest": null, "kinetic_energy_and_motion": "S 76%, Y 20%"}, {"frequency_cm-1": 215, "symmetry": "A", "area_percent_of_strongest": null, "kinetic_energy_and_motion": "S 49%, Y 42%"}, {"frequency_cm-1": 217, "symmetry": "E1", "area_percent_of_strongest": null, "kinetic_energy_and_motion": "S 76%"}, {"frequency_cm-1": 234, "symmetry": "E1", "area_percent_of_strongest": null, "kinetic_energy_and_motion": "S 84%"}, {"frequency_cm-1": 235, "symmetry": "E2", "area_percent_of_strongest": null, "kinetic_energy_and_motion": "S 94%"}, {"frequency_cm-1": 241, "symmetry": "A", "area_percent_of_strongest": null, "kinetic_energy_and_motion": "S 74%, Y 25%"}, {"frequency_cm-1": 248, "symmetry": "E1", "area_percent_of_strongest": null, "kinetic_energy_and_motion": "S 94%"}, {"frequency_cm-1": 253, "symmetry": "E2", "area_percent_of_strongest": null, "kinetic_energy_and_motion": "S 87%"}, {"frequency_cm-1": 264, "symmetry": "E2", "area_percent_of_strongest": null, "kinetic_energy_and_motion": "S 92%"}, {"frequency_cm-1": 271, "symmetry": "A", "area_percent_of_strongest": null, "kinetic_energy_and_motion": "S 79%, Al 19%"}, {"frequency_cm-1": 276, "symmetry": "E1", "area_percent_of_strongest": null, "kinetic_energy_and_motion": "S 86%"}, {"frequency_cm-1": 292, "symmetry": "E2", "area_percent_of_strongest": null, "kinetic_energy_and_motion": "S 95%"}, {"frequency_cm-1": 296, "symmetry": "A", "area_percent_of_strongest": null, "kinetic_energy_and_motion": "S 91%"}, {"frequency_cm-1": 297, "symmetry": "E1", "area_percent_of_strongest": null, "kinetic_energy_and_motion": "S 92%"}, {"frequency_cm-1": 366, "symmetry": "A", "area_percent_of_strongest": null, "kinetic_energy_and_motion": "S 99%"}, {"frequency_cm-1": 446, "symmetry": "E1", "area_percent_of_strongest": null, "kinetic_energy_and_motion": "Al 56%, S 44%; stretches Al–S"}, {"frequency_cm-1": 461, "symmetry": "E2", "area_percent_of_strongest": null, "kinetic_energy_and_motion": "Al 56%, S 43%; stretches Al–S"}, {"frequency_cm-1": 482, "symmetry": "A", "area_percent_of_strongest": null, "kinetic_energy_and_motion": "Al 60%, S 40%; stretches Al–S"}], "optical_modes_by_where_symmetry_allows_them": {"Raman": "12E2", "Raman and infrared": "11A + 11E1", "neither Raman nor infrared": "12B"}, "mean_electronic_permittivity_in_PBEsol": null}, "structure": {"cell": {"a": 9.578, "c": 6.148}, "sites": [["Y", "6c", 0.1545, 0.3769, 0], ["Ni", "2a", 0, 0, 0.3337], ["Al", "2b", "1/3", "2/3", 0.4258], ["S", "2b", "1/3", "2/3", 0.7883], ["S", "6c", 0.0907, 0.5694, 0.2717], ["S", "6c", 0.1003, 0.2314, 0.5945]], "relaxed_in": "r²SCAN", "starting_structure": "a calculated one from the Materials Project"}, "ground_state": {"method": "r²SCAN", "program": "dft", "energy_above_hull_meV_per_atom": 4, "magnetic_order": "antiferromagnetic"}, "notes_on_the_results": {"notes": ["By the unsettled areas, the line of largest area, at 208 cm⁻¹ and of symmetry E1, has an efficiency of 3567 × 10⁻⁹ per cm and steradian, and 22% of the area of all the transverse lines. Together, they have 16047 × 10⁻⁹ per cm and steradian.", "For the three strongest lines by the unsettled areas, the sites with at least 15% of the kinetic energy are: S3 (62%) in the E1 line at 208 cm⁻¹; S2 (47%) and S3 (25%) in the A line at 170 cm⁻¹; Y (46%), S3 (28%) and S2 (17%) in the A line at 189 cm⁻¹. An element's sites are numbered in the structure's order.", "With a least direct gap of only 0.76 eV in PBEsol, the Raman strengths are rough, and in our test a gap of 1.2 eV gave ZnO the wrong strongest line. They grow fast as a gap narrows, so any error in the gap shows in them, and a laser of 2.33 eV that is near the real gap, or above it, gives other strengths, by resonance.", "Polar modes are given at their transverse frequencies, with only the Raman area that is scattered within about 15 cm⁻¹ of those. Their longitudinal and oblique waves scatter at other frequencies, up to 494 cm⁻¹, and are left out of the lines, the total and the shares.", "A separate calculation of its harmonic spectrum, by frozen waves, found no imaginary mode at its own wavevectors.", "The remaining notes are on the crystal's structure and ground state.", "Without a U, the gap in r²SCAN of a compound with moments on an open d shell can be several times too narrow."]}, "run_times": {"this_property": ["r²SCAN finite-difference Γ-point phonons with their ground state (24 atoms, 45 k-points, spin-polarised): 31 min on 16 vCPUs (AMD EPYC).", "PBEsol single point, 3 runs (24 atoms, spin-polarised): from 31 s (45 k-points) to 38 s (36 k-points) on 4 vCPUs, summing to 1.8 min.", "PBEsol single point (24 atoms, 96 k-points, spin-polarised): 15 s on 16 vCPUs (AMD EPYC).", "PBEsol DFPT Raman tensors and χ⁽²⁾ with their ground state (24 atoms, 36 k-points, 6×6×6 k-mesh for the field's response in a reduced basis, spin-polarised): 1.9 h on 32 vCPUs (AMD EPYC).", "PBEsol DFPT permittivity and Born charges with their ground state (24 atoms, 45 k-points, further k-points of its own for the field's response, spin-polarised): 88 s on 16 vCPUs (AMD EPYC).", "PBEsol single point with band energies, 2 runs (24 atoms, 96 k-points, spin-polarised): 40 s (bands at 82 k-points) and 55 s (bands at 74 k-points) on 16 vCPUs (AMD EPYC).", "Together these used 70 vCPU-hours."]}}